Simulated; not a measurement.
{"formula": "Sc2Te3", "space_group": "R-3", "property": "relaxed structure and formation energy", "method": {"name": "r²SCAN+rVV10", "program": "dft", "known_error": "On compounds with a large volume per atom in our tests, it missed measured formation enthalpies by 0.06 eV per atom and volumes by 1.7% on average. Its competing phases and elements may have used any of our builds. Put on one zero, their energies agreed within 0.13 meV per atom in nine of ten, but about one magnetic run in fifty ended in another state."}, "notes": ["A learned potential took the relaxation's first steps, and DFT finished it. No distortion of lower symmetry was looked for, except any that an order of spins or orbitals brings, so the crystal may be unstable against one.", "The values with spin–orbit coupling rest on a further run, with no atom moved. All the others leave it out.", "The hull is built from a list of measured and predicted phases of these elements, in the same method. Most of those were relaxed by a learned potential and then loosely by DFT, which in a few left the potential's cell as it was.", "In our tests the cohesive energies of 22 transition metals missed by 0.4 eV per atom on average, and a compound carries its elements' errors in proportion.", "A label such as Sc1 counts that element's sites, in the structure's order.", "The formation energy is relative to hcp Sc (ferromagnetic in r²SCAN+rVV10, unlike the real metal; the moments lower that metal by about 40 meV per Sc atom) and trigonal Te.", "Its two gaps alone don't show whether spin–orbit coupling has inverted the bands.", "Without spin–orbit coupling, a narrow gap in r²SCAN+rVV10 of a compound of Sb, Te, Hg or Tl can be too wide as well as too narrow.", "With spin–orbit coupling a gap in r²SCAN+rVV10 is usually too narrow, unless the bands are inverted, so it needn't be nearer the real one than the gap without."], "caution": "Some of these results are doubtful; see the notes after them.", "structure": {"cell": {"a": 7.14, "c": 20.356}, "sites": [["Sc", "3a", 0, 0, 0], ["Sc", "3b", 0, 0, 0.5], ["Sc", "6c", 0, 0, 0.1719], ["Te", "18f", -0.0012, 0.3382, 0.2501]], "relaxed_in": "r²SCAN+rVV10", "before_relaxation": {"source": "a calculated one from the Open Quantum Materials Database", "space_group": "R-3", "cell": {"a": 7.111, "c": 20.337}, "sites": [["Sc", "3a", 0, 0, 0], ["Sc", "3b", 0, 0, 0.5], ["Sc", "6c", 0, 0, 0.1699], ["Te", "18f", 0.0013, 0.3364, 0.2511]]}}, "values": {"formation_energy_eV_per_atom": -1.442, "energy_above_hull_meV_per_atom": 0, "cohesive_energy_eV_per_atom": 4.63, "band_gap_eV": 0.5, "gap_is_direct": false, "least_direct_gap_eV": 0.6, "density_g_per_cm3": 5.24, "volume_Å3_per_atom": 29.96, "magnetic_order": "none", "formation_energy_with_spin_orbit_eV_per_atom": -1.433, "band_gap_with_spin_orbit_eV": 0.2, "least_direct_gap_with_spin_orbit_eV": 0.3, "dimensions_of_bonding": 3, "is_polar": false, "nearest_neighbours_Å": {"Sc–Te": 2.9}, "neighbours": {"Sc1": "6 Te at 2.90 Å and 2 Sc at 3.50 Å [ScTe₆ octahedron]", "Sc2": "6 Te at 2.91 Å [ScTe₆ octahedron]", "Sc3": "6 Te (3 at 2.90 and 3 at 2.97 Å) and 1 Sc at 3.50 Å [ScTe₆ octahedron]", "Te": "4 Sc (2 at 2.90, 1 at 2.91 and 1 at 2.97 Å)"}, "lowest_mixture_of_other_formulas": [{"formula": "Sc5Te8", "space_group": "C2/m", "share_of_atoms": 0.65, "formation_energy_eV_per_atom": -1.357, "structure_is_from": "Alexandria"}, {"formula": "Sc3Te4", "space_group": "Pbam", "share_of_atoms": 0.35, "formation_energy_eV_per_atom": -1.455, "structure_is_by_analogy": true}], "energy_above_that_mixture_meV_per_atom": -50}, "measured": ["Measured on Sc2Te3 (phase not stated): cohesive energy 4.38 eV per atom (heats of formation).", "Measured on Sc2Te3 (phase not stated): density 5.29 g/cm³.", "Measured on Sc2Te3 (hexagonal): density 5.29 g/cm³ (298 K).", "Measured on Sc2Te3 (Fddd): volume 29.41 Å³/atom (298 K, diffraction)."], "notes_on_the_results": {"notes": ["With a gap as narrow as this crystal's, r²SCAN+rVV10 can put the wrong valley lowest, as it does in Ge.", "Through its 6 Te, Sc1 shares faces with 2 Sc, and corners with 12 Sc (Sc–Te–Sc 131 to 133°). Through its 6 Te, Sc2 shares edges with 6 Sc, and corners with 6 Sc (Sc–Te–Sc 133°). Through its 6 Te, Sc3 shares a face with 1 Sc, edges with 6 Sc, and corners with 3 Sc (Sc–Te–Sc 131°).", "Another structure of this formula, a measured one (COD 9008008) in space group Fddd, is level with the crystal, and has nearly the same volume.", "No moments survive from a start with parallel spins.", "The band gap is indirect, from Γ to a point near k = (0.64, −0.31, 0.11). The least direct gap lies at Γ. Here k is in the reciprocal axes of the conventional cell."]}, "run_times": {"relaxation_and_ground_state": ["The learned potential PET-MAD, first guess at the structure, which DFT may not use (10 atoms): 10 s on 4 vCPUs (Intel Xeon).", "r²SCAN+rVV10 single point, 3 runs (10 atoms): from 7 s (50 k-points) to 11 s (162 k-points) on 4 vCPUs (AMD EPYC), summing to 28 s.", "r²SCAN+rVV10 single point (10 atoms, 200 k-points): 8 s on 16 vCPUs (AMD EPYC).", "r²SCAN+rVV10 relaxation (10 atoms, 4×4×4 k-mesh, 5 steps): 8 s on 16 vCPUs (AMD EPYC).", "r²SCAN+rVV10 single point with band energies, 2 runs (10 atoms, 98 k-points): 7 s (bands at 31 k-points) and 14 s (bands at 89 k-points) on 16 vCPUs (AMD EPYC).", "r²SCAN+rVV10 single point with band energies (10 atoms, 98 k-points, bands at 19 k-points): 14 s on 4 vCPUs (AMD EPYC).", "r²SCAN+rVV10+SOC single point with band energies, 2 runs (10 atoms, 50 k-points): 10 s (bands at 8 k-points) and 17 s (with a search for the band edges over many further k-points) on 16 vCPUs (AMD EPYC).", "Together these used 21 vCPU-minutes."]}}